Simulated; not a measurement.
{"formula": "Zn2SnGeN4", "space_group": "Pmn2_1", "property": "lattice thermal conductivity", "of": {"temperature_K": 300}, "method": {"name": "the phonons' Boltzmann equation with three-phonon, four-phonon and isotope scattering, and wave-like tunnelling between branches, on forces from r²SCAN", "program": "The DFT code, phono3py 4.13 and FourPhonon 1.3, with our own scripts for the force constants", "known_error": "In our test of r²SCAN near 300 K on 44 crystals that are bonded in three dimensions, it lay typically 13% above single crystals' measured values and 50% above polycrystals', and one in ten was off by a factor of 2."}, "notes": ["Sn and Ge are ordered here on sites with like surroundings, over which a real sample may mix them at random. The conductivity is the ordered model's. Scattering by disorder is left out, so the disordered alloy's may be several times lower, above all where it mixes unlike masses.", "The conductivity is a mean over directions, for the perfect lattice as it is at 0 K, whether or not that survives to this temperature.", "The force constants were fitted to the forces in 86 randomly displaced supercells, with Born charges found by perturbation theory with r²SCAN.", "The strongest bonds set the cubic forces' share, which says little of a loosely held atom.", "The carriers' medians are weighted by the heat that each mode carries, and that of the free path needn't be the product of the other two. These medians follow whichever modes still carry the heat, so more scattering can raise them.", "Branches are counted from the lowest at each wavevector.", "The phonons' mesh has 441 wavevectors, and a listed mode's share of the heat is that of all its equivalent wavevectors together. The modes nearest Γ also stand for the longer waves that the mesh misses, so their shares, and those of the lowest frequencies, depend on the mesh.", "The grains' walls are taken to scatter every phonon. The values by axis within one grain have the bulk crystal's tunnelling.", "Wavevectors q are in the reciprocal axes of the conventional cell.", "The values leave out spin–orbit coupling."], "structure": {"cell": {"a": 6.487, "b": 5.702, "c": 5.335}, "sites": [["Zn", "4b", 0.2492, 0.166, 0], ["Sn", "2a", 0, 0.3411, 0.5004], ["Ge", "2a", 0, 0.672, 0.0017], ["N", "2a", 0, 0.3608, 0.8885], ["N", "2a", 0, 0.6741, 0.3506], ["N", "4b", 0.2339, 0.8284, 0.8833]], "relaxed_in": "r²SCAN", "starting_structure": "a calculated one from the Alexandria database"}, "values": {"conductivity_W_per_m_K": 45, "conductivity_by_axis_W_per_m_K": {"a": 47, "b": 39, "c": 47}, "isotopically_pure_conductivity_W_per_m_K": 48, "conductivity_in_100_nm_grains_W_per_m_K": 13, "conductivity_by_axis_within_one_100_nm_grain_W_per_m_K": {"a": 14, "b": 11, "c": 14}, "frequency_below_which_heat_is_carried_in_100_nm_grains_cm-1": {"50%": 98, "90%": 204}, "percent_of_heat_by_the_lowest_three_branches_in_100_nm_grains": 61, "lattice_thermal_diffusivity_mm2_per_s": 18, "isochoric_heat_capacity_MJ_per_m3_K": 2.47, "heat_carriers": {"median_free_path_nm": 380, "median_speed_km_per_s": 3.3, "median_lifetime_ps": 100, "percent_of_heat_capacity_that_carries_half_the_heat": 0.65}, "frequency_below_which_heat_is_carried_cm-1": {"50%": 65, "90%": 130}, "percent_of_heat_by_frequency_cm-1": {"0 to 60": 42, "60 to 80": 25, "80 to 100": 14, "100 to 120": 7, "120 to 140": 2, "140 to 160": 2, "160 to 180": 2, "180 to 200": 2, "over 200": 4}, "percent_of_heat_by_branch": {"1": 32, "2": 30, "3": 24, "4": 2, "5": 2, "6": 1, "7 to 48": 10}, "modes_that_carry_the_most_heat": [{"branch": 3, "at": "q = (1/7, 0, 0)", "equivalent_wavevectors": 2, "frequency_cm-1": 51, "speed_km_per_s": 6.7, "lifetime_ps": 220, "percent_of_heat": 3.8}, {"branch": 3, "at": "q = (1/7, 0, 1/9)", "equivalent_wavevectors": 4, "frequency_cm-1": 66, "speed_km_per_s": 6.3, "lifetime_ps": 130, "percent_of_heat": 3.3}, {"branch": 3, "at": "q = (1/7, 1/7, 1/9)", "equivalent_wavevectors": 8, "frequency_cm-1": 84, "speed_km_per_s": 6.0, "lifetime_ps": 65, "percent_of_heat": 2.9}, {"branch": 3, "at": "q = (0, 1/7, 1/9)", "equivalent_wavevectors": 4, "frequency_cm-1": 69, "speed_km_per_s": 6.1, "lifetime_ps": 110, "percent_of_heat": 2.8}, {"branch": 3, "at": "q = (0, 1/7, 0)", "equivalent_wavevectors": 2, "frequency_cm-1": 55, "speed_km_per_s": 6.4, "lifetime_ps": 150, "percent_of_heat": 2.8}, {"branch": 2, "at": "q = (1/7, 1/7, 1/9)", "equivalent_wavevectors": 8, "frequency_cm-1": 49, "speed_km_per_s": 3.7, "lifetime_ps": 160, "percent_of_heat": 2.6}, {"branch": 3, "at": "q = (1/7, 1/7, 0)", "equivalent_wavevectors": 4, "frequency_cm-1": 73, "speed_km_per_s": 6.2, "lifetime_ps": 92, "percent_of_heat": 2.5}, {"branch": 1, "at": "q = (1/7, 1/7, 1/9)", "equivalent_wavevectors": 8, "frequency_cm-1": 46, "speed_km_per_s": 3.4, "lifetime_ps": 170, "percent_of_heat": 2.4}], "heat_capacity_weighted_anharmonic_linewidth_percent_of_frequency": 0.57, "cubic_forces_at_classical_thermal_displacements_percent_of_harmonic": 15, "four_phonon_percent_of_heat_carrying_phonons_scattering": 4, "tunnelling_percent_of_conductivity": 0}, "ground_state": {"method": "r²SCAN", "program": "dft", "energy_above_hull_meV_per_atom": 11, "magnetic_order": "none"}, "notes_on_the_results": {"notes": ["The conductivity would be 4% higher without four-phonon scattering, and unchanged in the relaxation-time approximation.", "Our own correction for the longest sound waves, which phono3py's mesh samples poorly, gives 17% of the conductivity.", "By the fitted force constants, the lowest optical mode at Γ is 106 cm⁻¹, moving the atoms mostly along a, with 63% of its kinetic energy on Sn, 24% on Ge and 10% on N; and the lowest mode of the waves that double the cell, at q = (0, 1/2, 0), is 78 cm⁻¹, moving the atoms mostly along a, with 41% of its kinetic energy on Sn, 27% on Zn, 20% on Ge and 12% on N.", "A separate calculation of its harmonic spectrum, by frozen waves, found no imaginary mode at its own wavevectors.", "The remaining notes are on the crystal's structure and ground state.", "At its size, the gap in r²SCAN is typically 20 to 40% too narrow, by our tests, and can be under half the real one."]}, "run_times": {"this_property": ["Drawing of randomly displaced supercells: 2 s on 4 vCPUs (Intel Xeon).", "r²SCAN single point, 88 runs: from 7 s (64 atoms, 2×2×2 k-mesh) to 37 s (80 atoms, 18 k-points) on 16 vCPUs (AMD EPYC), summing to 23 min.", "r²SCAN single point, 2 runs (48 atoms, 9 k-points): 20 to 21 s each on 4 vCPUs (AMD EPYC).", "r²SCAN DFPT permittivity and Born charges with their ground state (16 atoms, 120 k-points, 720-point k-mesh for the density and further k-points of its own for the field's response): 2.0 min on 16 vCPUs (AMD EPYC).", "phono3py and FourPhonon, phonon Boltzmann transport with three-phonon scattering and randomly sampled four-phonon processes, after a fit of force constants to given forces (16 atoms, 441 three-phonon q-points): 3.3 min on 16 vCPUs (Intel Xeon).", "Together these used 7.7 vCPU-hours."]}}